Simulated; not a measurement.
{"formula": "VO(PO4)", "space_group": "C2/c", "property": "refractive index and optical absorption", "method": {"name": "r²SCAN by independent particles, moved to HSE06's gap, without excitons, local fields, phonons or spin–orbit coupling", "program": "dft", "known_error": "In our tests on 54 crystals with direct gaps over 1.2 eV, it missed the refractive index measured below the gap by 3% on average, while Abbe numbers were about a quarter too high, and absorption near the edge was often only half the measured."}, "notes": ["The onsets share the error of HSE06's gap. In our tests on 25 oxides of early transition metals to which it gave 2 to 4 eV, HSE06 missed the measured gap, mostly an edge of absorption, by 0.4 eV on average, and was usually too wide.", "Coordinates of k are in the reciprocal axes of the conventional cell.", "The remaining notes are on the crystal's structure and ground state.", "The gap in r²SCAN is typically 20 to 30% too narrow, by our tests."], "structure": {"cell": {"a": 7.15, "b": 7.192, "c": 6.976, "beta": 118.98}, "sites": [["V", "4a", 0, 0, 0], ["P", "4e", 0, 0.376, 0.25], ["O", "4e", 0, 0.9404, 0.25], ["O", "8f", -0.0004, 0.2517, 0.0697], ["O", "8f", 0.1964, 0.5009, 0.3483]], "relaxed_in": "r²SCAN", "starting_structure": "a calculated one from the Materials Project"}, "values": {"refractive_index_at_long_wavelengths": 2.5, "electronic_permittivity": 6.23, "refractive_index_at_589_nm": 2.86, "refractive_index_at_589_nm_by_polarisation": {"perpendicular to the bc plane": 2.55, "along b": 2.67, "along c": 3.29}, "birefringence_at_long_wavelengths": 0.554, "birefringence_at_589_nm": 0.742, "abbe_number": null, "onset_of_direct_absorption_at_1_per_μm_eV": 2.65, "onset_above_band_gap_eV": 0.29, "onset_of_direct_absorption_at_10_per_μm_eV": 2.83, "direct_absorption_at_589_nm_per_μm": 0, "efficiency_of_an_ideal_solar_cell_0.5_μm_thick_by_direct_absorption_percent": 9.6}, "ground_state": {"method": "r²SCAN", "program": "dft", "energy_above_hull_meV_per_atom": 74, "magnetic_order": "none"}, "notes_on_the_results": {"notes": ["Every transition is moved up by 0.89 eV, which makes the least direct gap 2.39 eV, as in HSE06. The band gap in HSE06 is 2.36 eV, and without phonons nothing is absorbed between the two.", "The transition across r²SCAN's least direct gap, at the zone-boundary point k = (0.5, 0.5, 0), is forbidden or nearly so: its Kane energy 2|p|²/m is under 0.01 eV. The first transition at that point whose mean Kane energy is 1 eV or more lies 0.80 eV higher.", "The polarisations' onsets lie close together: their spread, from where one reaches 1 per μm to where all do, is 0.04 eV.", "Up to 9 eV, the mean ε₂, smoothed by 0.1 eV, has peaks of 17 at 3.5 eV and 2.9 at 6.2 eV.", "The mean index rises by 0.4837 from 656 to 486 nm, for an Abbe number of 3.8, which doesn't count, since the crystal absorbs at or near those wavelengths.", "Sunlight (AM1.5G) offers 8.0 mA/cm² above the band gap of 2.36 eV, of which a film 500 nm thick on a mirror, with no reflection at its front, absorbs 5.1. With only the radiative loss of a perfect absorber with that gap, a film's efficiency would be 9.6%.", "The remaining notes are on the crystal's structure and ground state.", "The crystal lies 74 meV per atom above another structure of this formula, a measured one (COD 1526138) in space group Pnma."]}, "run_times": {"this_property": ["HSE06 single point with band energies (14 atoms, 128 k-points, bands at 1 k-point): 19 s on 16 vCPUs (AMD EPYC).", "r²SCAN single point with independent-particle optics (14 atoms, 128 k-points, 64-point k-mesh for the optics, 95 bands, k·p interpolation between the k-points): 50 s on 4 vCPUs (AMD EPYC).", "r²SCAN single point with independent-particle optics (14 atoms, 128 k-points, 1 k-point for the optics, 30 empty bands): 17 s on 4 vCPUs (AMD EPYC).", "Together these used 9.5 vCPU-minutes."]}}